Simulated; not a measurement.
{"formula": "Rb2KGdCl6", "space_group": "Fm-3m", "property": "Mössbauer parameters", "of": {"nucleus": "155Gd"}, "method": {"name": "r²SCAN+rVV10", "program": "dft", "known_error": "In our tests its isomer shifts missed 17 measured ones by 0.02 mm/s on average, of a range of 0.7."}, "notes": ["The parameters are for atoms at rest. Velocities are for the γ ray of 86.5 keV.", "The isomer shift is against a source in SmPd₃, from the density at the nucleus by a straight line that is fitted to the measured shifts of 17 sites. Thirteen of those sites are in closely related silicides, and none is in an oxide.", "The remaining notes are on the crystal's structure and ground state.", "The gap of a halide in r²SCAN+rVV10 is typically 25 to 35% too narrow, by our tests.", "r²SCAN+rVV10 can choose the wrong magnetic order, or give one to a crystal that really has none."], "caution": "The crystal's structure or ground state is in some doubt; see the notes after the results.", "structure": {"cell": {"a": 11.081}, "sites": [["Rb", "8c", 0.25, 0.25, 0.25], ["K", "4a", 0, 0, 0], ["Gd", "4b", 0.5, 0.5, 0.5], ["Cl", "24e", 0.2619, 0, 0]], "relaxed_in": "r²SCAN+rVV10", "starting_structure": "a calculated one from the Materials Project"}, "values": {"sites": {"Gd": {"isomer_shift_mm_per_s": 0.49, "quadrupole_coupling_mm_per_s": 0}}}, "ground_state": {"method": "r²SCAN+rVV10", "program": "dft", "energy_above_hull_meV_per_atom": 72, "magnetic_order": "ferromagnetic", "kind_of_order_is_decided_in_this_method": false}, "notes_on_the_results": {"notes": ["No hyperfine field is given, since in our tests at Eu and Gd its contact part was 3 to 8 times the whole measured field.", "The remaining notes are on the crystal's structure and ground state.", "The magnetic order is undecided, since the lowest states are too close to rank with confidence. The spins lie 7.8 Å or more apart and hardly couple, so they would be paramagnetic at all but the lowest temperatures."]}, "run_times": {"this_property": ["r²SCAN+rVV10 single point with electric field gradients (10 atoms, 128 k-points, spin-polarised): 52 s on 4 vCPUs (Intel Xeon)."]}}